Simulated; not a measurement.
{"formula": "Nb4GaSnC2", "space_group": "P-6m2", "property": "optical response and colour of a metal", "method": {"name": "r²SCAN", "program": "dft", "known_error": "In our tests on 21 metals, its reflectance near 633 nm missed the measured one by 4 percentage points in the median, but by 19 to 28 in copper, TiN and AuAl₂, and in an earlier test by 38 in VN."}, "notes": ["The spectrum is that of independent particles, without local fields or spin–orbit coupling. The free electrons' damping isn't calculated, but taken as 0.1 eV. The transitions between bands are smeared by 0.1 eV, and their lifetimes, which would smooth peaks and dips, are left out.", "A reflectance is a flat surface's at normal incidence, and the colour is that of its mirror reflection in daylight. They and ε are means over polarisations. The film is free-standing and has that mean ε, and the sunlight is AM1.5G. The sphere is far smaller than the wavelength, and a value for a range is a mean over photon energy. The dip is the lowest clear local minimum from 390 to 750 nm, and its place is only rough.", "The lowest plasmon is taken as the first energy at which ε₁ rises through zero with an ε₂ under 2, or under 5 if that zero is sharp. The strongest peak of energy loss can lie far higher. Over 8 eV ε₁ often grazes zero, so the plasmon can be many eV wide, and another zero could have counted. Its energy hasn't been tested against measurement."], "structure": {"cell": {"a": 3.198, "c": 13.68}, "sites": [["Nb", "2g", 0, 0, 0.3294], ["Nb", "2h", "1/3", "2/3", 0.1561], ["Ga", "1a", 0, 0, 0], ["Sn", "1d", "1/3", "2/3", 0.5], ["C", "2i", "2/3", "1/3", 0.2426]], "relaxed_in": "r²SCAN", "starting_structure": "a calculated one from the Open Quantum Materials Database"}, "values": {"unscreened_plasma_energy_of_free_electrons_eV": 4.82, "least_unscreened_plasma_energy_over_polarisations_eV": 2.61, "polarisation_of_plasmon_and_onset": "across c", "lowest_plasmon_eV": 18.16, "interband_onset_eV": null, "reflectance_percent": {"450 nm": 51, "550 nm": 48, "633 nm": 46, "650 nm": 46}, "permittivity_at_633_nm": {"ε1": 5.0, "ε2": 18}, "dip_in_reflectance": {"wavelength_nm": 490, "reflectance_percent": 46}, "interband_ε2": {"0.5 eV": 32, "0.75 eV": 38, "1 eV": 53, "1.25 eV": 24, "1.5 eV": 15, "2 eV": 18, "3 eV": 17, "5 eV": 13}, "colour_CIELAB": {"L*": 75, "a*": 1, "b*": -2, "C*": 2}, "sunlight_absorbed_by_an_opaque_piece_percent": 43, "daylight_through_a_10_nm_film_percent": 25, "width_of_hyperbolic_range_eV": 0.0, "absorption_of_a_small_sphere_in_water_um2_per_um3": {"400 to 700 nm": 13, "700 to 1350 nm": 6.2}, "mean_interband_ε2_from_800_to_2500_nm": 33}, "ground_state": {"method": "r²SCAN", "program": "dft", "energy_above_hull_meV_per_atom": 9, "magnetic_order": "none"}, "notes_on_the_results": {"notes": ["The free electrons' plasma energy is 4.82 eV (5.6 across c and 2.6 along c). The plasmon is given for light polarised across c, where the crystal conducts best. That polarisation's ε₁ first rises through zero at 0.78 eV, but with an ε₂ of 44 that is too damped to count as a plasmon. The lowest zero that is sharp, or has little loss, is the plasmon at 18.16 eV.", "Up to 8 eV, the mean ε₂ of the transitions between bands has a local peak of 62 at 0.9 eV. For light polarised across c, the ε₂ of the transitions between bands is already over 1 at 0.3 eV, the lowest energy that is looked at, so no onset is given. A clear window, in which it stays under 1 just above the plasmon, is looked for only where the plasmon lies under 5 eV.", "At 633 nm, by axis, ε is 4.2 + 13i across c and 6.4 + 27i along c. Depending on the polarisation, it reflects 42% across c and 55% along c, a contrast of 13 points.", "Between 0.5 and 5 eV, a small sphere of it in water absorbs with its most prominent peak at 1.69 eV, where its cross-section for each volume is 13 μm² per μm³ and ε is −2.9 + 10i for the polarisation that absorbs most. By 5 eV that cross-section has risen further, to 35. The sphere's plasmon needs ε₁ near −3.5 and a small ε₂.", "From 5.06 eV to 5.79 eV, ε₁ is negative for one polarisation and positive for another, and that is the widest of several such stretches. But to count as hyperbolic it has to be larger in size than ε₂ in both, and no such range is 0.05 eV wide. Within that stretch it comes nearest at 5.42 eV, where ε is −2.5 + 12i across c and 3.1 + 15i along c."]}, "run_times": {"this_property": ["r²SCAN single point with independent-particle optics (8 atoms, 784 k-points, 103 bands, k·p interpolation between the k-points): 91 s on 4 vCPUs (AMD EPYC)."]}}